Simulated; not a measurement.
{"film": "amorphous MgAl₂O₄", "guest": "Li", "charge": "+1", "method": "Plane-wave PAW DFT in our DFT code, at Γ, in fixed periodic cells with one added atom of the guest. Many starts were proposed by a learned potential, and r²SCAN found every structure here, with a cutoff of 330 eV, coarse grids and a held total spin. Energies are single points at those structures, with a free spin and the program's search for lower electronic states, in r²SCAN, r²SCAN+rVV10 and PBEsol at 570 eV, and in HSE06 and DD-PBE0 at 510 eV. (The cutoffs are smooth, and the program's warnings quote their upper ends, 10% higher.) Another method may prefer another site, spin or path than r²SCAN's. DD-PBE0 is PBE0 with 1/ε∞ of exact exchange, here 0.36. A full shell with a wide gap was tested for a magnetic state only in r²SCAN. There is no spin–orbit coupling, and no thermal or zero-point term. A cell's highest filled and lowest empty Kohn–Sham levels are given where they lie at the guest, shifted for its images, which can put them outside the gap.", "cells": "The film is modelled by 6 periodic cells, with no surface, which were chosen from 8 for a low energy and a wide gap. First the learned potential PET-MAD-S 1.6 quenched them from the melt at a median rate of about 60 K/ps, with springs to keep hot anions from pairing. r²SCAN, in an earlier build of our DFT code, then aged each by keeping whichever of over 100 local disturbances lowered it, and r²SCAN+rVV10 relaxed it to zero stress. This record uses 2 of them.", "check_against_measurements": "This film and charge haven't been checked. In the method's main check, which it missed, singly charged ions' barriers in SiO₂ and As₂Se₃ were about a quarter too low. Six looser comparisons were from 56% too low to 31% too high, and four disputed or doubtful measurements were missed by factors of 2 to 9.", "known_errors": "Cells' barriers scatter by a median 21% of their mean. A missed chain leaves a barrier too high, and a missed site too low. Searched twice as hard from another seed, 11 barriers under 2.8 eV moved by a mean of 7% (37% at worst). Higher ones are usually too high: 11 moved by a mean of 12% (39% at worst), mostly downwards. The RPA, at r²SCAN's structures, differed from 113 full shells' barriers by a mean of 4%, and VASP's r²SCAN from 14 barriers by 1%. In cells four times as large, 9 barriers at charge +1 moved by a mean of 1.4%, and 3 other saddles weren't found again. Real films have rarer and deeper traps, and other defects, than a few small cells do.", "film_alone": {"atoms_in_a_cell": {"Al": 30, "Mg": 15, "O": 60}, "density_g_per_cm3": 3.11, "r²SCAN_permittivity_at_Γ_as_a_median_of_three_cells": {"static": 8.49, "optical": 2.79}, "gap_at_Γ_eV": {"r²SCAN": 4.29, "r²SCAN+rVV10": 4.22, "PBEsol": 3.54, "HSE06": 5.33, "DD-PBE0": 7.17}}, "definitions": "A cell's barrier is the highest top on the lowest chain of hops found that takes the guest from its lowest site to a site at least 10 Å away, and counts from the lowest site. The search, in r²SCAN, pulled the guest from the low sites in many directions, ran elastic bands between some of them, converged the saddles that mattered, and relaxed to both sides of each. The other methods were run only at the first site and r²SCAN's one or two highest tops, so they can miss their own highest. It's that atom's own barrier, with no field and no other defect. The charge is the whole cell's, and the barrier has no correction for its images. The film's strain energy is that of its atoms as they stand, with the guest taken away, over the untouched film. Its lasting change compares the last site with the first, each emptied and relaxed. Two of the film's atoms count as bonded up to 0.33 Å over their covalent radii's sum, unless both are Si, Ge, B or P and they share two or more N, O or C neighbours. A bond is listed as broken or made only if their distance also changes by over 0.5 Å, and a metal's contacts with metals, Si or Ge aren't listed.", "this_charge's_mean_energy_over_the_stablest_at_mid-gap_eV": {"r²SCAN": 0.0, "HSE06": 0.0}, "mean_barrier_eV": {"r²SCAN": 1.63, "r²SCAN+rVV10": 1.63, "PBEsol": 1.5, "HSE06": 1.61, "DD-PBE0": 1.64}, "methods_spread_percent_of_r²SCAN's": 9, "methods_agree_on_the_cells'_order": true, "rates": {"about": "log₁₀ of the rate a second of such a move, from each method's mean barrier, with an assumed prefactor of 10¹³ a second, no field, and the film and the charge unchanged. An error of 0.2 eV is 1.5 powers of ten at 400 °C.", "100 °C": {"r²SCAN": -9.0, "r²SCAN+rVV10": -9.0, "PBEsol": -7.3, "HSE06": -8.7, "DD-PBE0": -9.1, "r²SCAN's_slowest_and_fastest_cells": [-15.3, -2.8]}, "400 °C": {"r²SCAN": 0.8, "r²SCAN+rVV10": 0.8, "PBEsol": 1.8, "HSE06": 0.9, "DD-PBE0": 0.7, "r²SCAN's_slowest_and_fastest_cells": [-2.7, 4.3]}}, "by_cell": {"cell 1": {"search": "141 pulls and 11 bands met 53 sites and 10 converged saddles, in 4,046 force calls, of which the last 3,673 gained little or nothing.", "barrier_eV": {"r²SCAN": 2.09, "r²SCAN+rVV10": 2.09, "PBEsol": 1.93, "HSE06": 2.09, "DD-PBE0": 2.15, "RPA on r²SCAN's orbitals, at Γ only, with a screening cutoff of 400 eV": 2.13}, "r²SCAN": {"lowest_site": {"film's_bonds_changed": "none", "neighbours_Å": "O 1.90, O 1.92, O 1.94, O 2.03", "guest's_Bader_charge_e": 0.89, "cell's_moment_μB": 0, "film's_strain_energy_eV": 0.74, "atoms_within_3.6_Å_of_the_guest_xyz": "O -1.24 1.27 0.66; O 0.49 -1.20 1.41; O 0.95 1.45 -0.87; O -1.37 -0.54 -1.40; Al -2.15 0.93 -0.86; Al 1.05 0.58 -2.40; O 1.61 -1.08 -1.97; Al 1.02 -2.61 0.46; Al -0.38 2.84 -0.10; Al -1.12 -1.58 2.14; Mg 2.52 1.55 0.34; O -1.98 -2.21 0.76; O -0.07 -2.93 -0.97; Al -1.88 -2.30 -1.05; Al -1.66 1.33 2.36; O -1.41 2.37 -1.63; O 2.27 1.11 2.27; Mg 1.93 -0.72 2.74; O 0.58 3.12 1.42; O -2.17 -0.29 2.71; O 2.68 -2.32 0.08"}, "highest_top": {"distance_from_the_lowest_site_Å": 2.2, "film's_bonds_changed_since_then": "none", "neighbours_Å": "O 1.92, O 1.97, O 2.15, O 2.20, Mg 2.27, Mg 2.42, Al 2.48", "guest's_Bader_charge_e": 0.89, "cell's_moment_μB": 0, "film's_strain_energy_eV": 1.42, "atoms_within_3.6_Å_of_the_guest_xyz": "O -1.49 -0.84 0.88; O 0.59 -1.79 -0.57; O 0.19 1.38 1.63; O 1.66 0.82 -1.19; Mg 0.34 2.23 -0.29; Mg -0.22 -0.39 2.37; Al -1.05 -2.22 -0.14; Al 1.25 -0.70 -2.03; O -1.14 1.94 -1.51; O -0.45 -0.69 -2.64; O 1.38 -1.54 2.36; Al -1.12 0.95 -2.95; O 3.06 0.72 1.66; Al 2.98 -1.01 1.69; Al -0.99 2.62 2.24"}, "hops": [{"top_eV": 2.09, "neighbours_at_the_top_Å": "O 1.92, O 1.97, O 2.15, O 2.20, Mg 2.27, Mg 2.42, Al 2.48", "next_site_eV": 0.07, "neighbours_there_Å": "O 1.91, O 2.01, O 2.09, O 2.30, Al 2.66", "guest_moves_Å": 6.4, "film's_largest_move_Å": 0.5, "lesser_sites_passed": 1}, {"top_eV": 1.29, "neighbours_at_the_top_Å": "O 1.81, O 1.82, O 1.87, O 2.19, Al 2.25, Al 2.31", "next_site_eV": 0.0, "neighbours_there_Å": "O 1.90, O 1.92, O 1.94, O 2.03", "guest_moves_Å": 4.6, "film's_largest_move_Å": 0.5}], "film's_bonds_changed_at_the_end": "none", "lasting_change_in_the_film_eV": 0.0}}, "cell 2": {"search": "227 pulls and 22 bands met 34 sites and 7 converged saddles, in 4,155 force calls, of which the last 3,718 gained little or nothing.", "barrier_eV": {"r²SCAN": 1.17, "r²SCAN+rVV10": 1.17, "PBEsol": 1.06, "HSE06": 1.13, "DD-PBE0": 1.13}, "r²SCAN": {"lowest_site": {"film's_bonds_changed": "none", "neighbours_Å": "O 1.97, O 2.03, O 2.03", "guest's_Bader_charge_e": 0.91, "cell's_moment_μB": 0, "film's_strain_energy_eV": 0.71, "atoms_within_3.6_Å_of_the_guest_xyz": "O -1.36 0.01 -1.43; O 1.15 1.50 0.75; O 1.20 0.11 -1.63; Al 2.13 1.27 -0.76; O -0.20 -2.55 -0.95; Al -0.07 0.38 -2.85; Al -1.53 -1.75 -1.77; Mg 1.54 -1.91 -1.61; O 2.34 -1.81 0.22; Al -2.78 0.93 -0.98; O -0.36 0.57 3.12; O -3.07 0.79 0.73; Mg 1.56 1.00 2.70; Al 0.61 3.19 0.83"}, "highest_top": {"distance_from_the_lowest_site_Å": 2.8, "film's_bonds_changed_since_then": "none", "neighbours_Å": "O 1.96, O 1.98, O 2.10, O 2.17, Al 2.44", "guest's_Bader_charge_e": 0.9, "cell's_moment_μB": 0, "film's_strain_energy_eV": 1.09, "atoms_within_3.6_Å_of_the_guest_xyz": "O -1.12 0.23 -1.58; O 0.66 0.97 1.59; O 1.48 1.05 -1.06; O -1.52 -1.49 0.39; Al 2.17 0.95 0.58; Al -1.36 -1.50 -1.37; Al 0.38 0.87 -2.41; Al -2.14 -0.25 1.49; O -1.92 1.48 1.26; O 2.67 -0.74 0.54; Al -0.46 2.41 1.42; O 0.00 -2.42 -1.91; Al 0.48 -0.06 3.13; O -1.26 -0.62 2.93; O 0.02 3.27 -0.01; O 0.59 -0.47 -3.46; O 1.06 -1.80 2.90"}, "hops": [{"top_eV": 1.17, "neighbours_at_the_top_Å": "O 1.96, O 1.98, O 2.10, O 2.17, Al 2.44", "next_site_eV": 0.21, "neighbours_there_Å": "O 1.79, O 1.80, O 1.83, O 2.15", "guest_moves_Å": 5.1, "film's_largest_move_Å": 0.3, "lesser_sites_passed": 1}, {"top_eV": 0.73, "neighbours_at_the_top_Å": "O 1.76, O 1.78, O 1.98", "next_site_eV": 0.53, "neighbours_there_Å": "O 1.95, O 1.98, O 2.00, O 2.31, Mg 2.44", "guest_moves_Å": 2.5, "film's_largest_move_Å": 0.4, "lesser_sites_passed": 1}, {"top_eV": 0.75, "neighbours_at_the_top_Å": "O 1.82, O 1.90, O 2.27, O 2.36, Al 2.54", "next_site_eV": 0.01, "neighbours_there_Å": "O 2.00, O 2.02, O 2.20", "guest_moves_Å": 5.1, "film's_largest_move_Å": 0.4, "lesser_sites_passed": 1}], "film's_bonds_changed_at_the_end": "none", "lasting_change_in_the_film_eV": 0.0}}}, "run_times": ["further relaxations at one charge, in r²SCAN at the searches' cutoff, in our DFT code, 2 runs (106 atoms): 528 to 602 s each on 8 vCPUs (AMD EPYC).", "a stretch of the search for hops, in r²SCAN at the searches' cutoff, in our DFT code, 2 runs (106 atoms): 4,377 to 4,805 s each on 16 vCPUs (Intel Xeon 6975P-C).", "bands that could complete a lower chain, in r²SCAN at the searches' cutoff, in our DFT code, 2 runs (106 atoms): 19 to 34 s each on one H100.", "single points in r²SCAN, with the search for lower states, in our DFT code, 4 runs (105 to 106 atoms): 44 to 256 s each on 8 vCPUs (AMD EPYC, Intel Xeon).", "single points in r²SCAN, then r²SCAN+rVV10, then PBEsol, with the search for lower states, in our DFT code, 4 runs (106 atoms): 51 to 146 s each on 8 vCPUs (AMD EPYC, Intel Xeon).", "single points in HSE06, then DD-PBE0, with the search for lower states, in our DFT code, 4 runs (106 atoms): 13 to 30 s each on one H100.", "relaxations of the film with the guest taken out, in r²SCAN at the searches' cutoff, in our DFT code, 2 runs (105 atoms): 88 to 117 s each on 4 vCPUs (AMD EPYC, Intel Xeon).", "single point with r²SCAN, then the RPA, in our DFT code, 2 runs (106 atoms): 34 to 37 s each on one H100."]}